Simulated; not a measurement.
{"formula": "Dy(NO3)3", "space_group": "P2_1/c", "property": "refractive index and optical absorption", "method": {"name": "r²SCAN+rVV10 by independent particles, moved to HSE06's gap, without excitons, local fields, phonons or spin–orbit coupling", "program": "our DFT code"}, "notes": ["Local fields would lower the index and the absorption most for light polarised perpendicular to its layers. In our tests on four layered semiconductors, that index less the one within the layers was 0.2 to 0.6 too high, so a large birefringence may be half the real one, and a small one many times too small or of the wrong sign. The 4f electrons of Dy are held in the core, so every transition from or to them is missing, and the real crystal can absorb light below these onsets.", "The nitrate ion also absorbs light near 4.1 eV, by an excitation within the ion, which a band gap leaves out (in water at 303 nm: Holliman et al., 2017, Sci. Rep. 7, 11105).", "The remaining notes are on the crystal's structure and ground state.", "Dy is calculated as trivalent, with its 4f electrons held in the core, so their moment and levels are left out. Its PAW file is pslibrary's, regenerated with an added f projector that was set by agreement with VASP.", "The gap in r²SCAN+rVV10 is usually too narrow, but the 4f levels that are left out, above all Pr's and Tb's, can really lie inside a wide gap, and make the real one narrower still."], "structure": {"cell": {"a": 10.854, "b": 6.087, "c": 9.54, "beta": 93.05}, "sites": [["Dy", "4e", 0.2377, 0.1786, 0.2109], ["N", "4e", 0.0079, 0.1115, 0.6721], ["N", "4e", 0.2891, 0.7297, 0.1947], ["N", "4e", 0.3842, 0.2147, 0.9691], ["O", "4e", 0.0477, 0.2629, 0.0808], ["O", "4e", 0.0787, 0.0691, 0.7778], ["O", "4e", 0.0973, 0.5337, 0.8417], ["O", "4e", 0.2218, 0.6777, 0.601], ["O", "4e", 0.2651, 0.231, 0.9561], ["O", "4e", 0.3143, 0.5314, 0.1868], ["O", "4e", 0.3319, 0.6571, 0.7951], ["O", "4e", 0.4286, 0.1543, 0.0851], ["O", "4e", 0.4436, 0.2391, 0.3678]], "relaxed_in": "r²SCAN+rVV10", "starting_structure": "a calculated one from the Materials Project"}, "values": {"refractive_index_at_long_wavelengths": 1.7, "electronic_permittivity": 2.88, "refractive_index_at_589_nm": 1.72, "refractive_index_at_589_nm_by_polarisation": {"along b": 1.67, "at 35° from a": 1.69, "at 38° from c": 1.81}, "birefringence_at_long_wavelengths": 0.125, "birefringence_at_589_nm": 0.133, "abbe_number": 39, "onset_of_direct_absorption_at_1_per_μm_eV": 5.54, "onset_above_band_gap_eV": 0.19, "onset_of_direct_absorption_at_10_per_μm_eV": 5.95, "direct_absorption_at_589_nm_per_μm": 0, "efficiency_of_an_ideal_solar_cell_0.5_μm_thick_by_direct_absorption_percent": 0.0}, "ground_state": {"method": "r²SCAN+rVV10", "program": "our DFT code", "energy_above_hull_meV_per_atom": 0, "magnetic_order_without_4f_moments": "none"}, "notes_on_the_results": {"notes": ["Every transition is moved up by 1.46 eV, which makes the least direct gap 5.35 eV, as in HSE06. That is also its band gap.", "The transition across r²SCAN+rVV10's least direct gap, at Γ, is forbidden or nearly so: its Kane energy 2|p|²/m is under 0.01 eV. The first transition at that point whose mean Kane energy is 1 eV or more lies 1.08 eV higher.", "Some polarisation reaches 1 per μm at 5.46 eV, and at 5.63 eV all of them do, a spread of 0.17 eV. The first polarisation lies along c and the last at 29° from a, 56° apart.", "Up to 12 eV, the mean ε₂, smoothed by 0.1 eV, has peaks of 7.1 at 7.0 eV and 1.8 at 9.6 eV.", "The onsets share the error of HSE06's gap. In our tests on crystals other than halides to which it gave 4 to 6 eV, HSE06 missed 14 measured band gaps by 0.4 eV on average, nearly always too narrow, and 28 edges of absorption by as much, either way."], "on_the_method": {"known_error": "We have no test with 4f electrons held in the core, and in our tests on 54 other crystals with direct gaps over 1.2 eV, it missed the refractive index measured below the gap by 3% on average."}}, "run_times": {"this_property": ["Our DFT code, HSE06 single point with band energies (52 atoms, 12 k-points, bands at 6 k-points): 5.1 min on 16 vCPUs (AMD EPYC).", "Our DFT code, r²SCAN+rVV10 single point with independent-particle optics, 2 runs (52 atoms, 32 k-points): 40 s (1 k-point for the optics, 104 empty bands) and 9.6 min (161 empty bands, k·p interpolation between the k-points) on 16 vCPUs (AMD EPYC).", "Together these used 4.1 vCPU-hours."]}}